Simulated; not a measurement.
{"formula": "MoCoP2", "space_group": "P6_3/mmc", "property": "relaxed structure and formation energy", "method": {"name": "r²SCAN", "program": "dft", "known_error": "On compounds other than oxides and halides in our tests, it missed measured formation enthalpies by 0.06 eV per atom and volumes by 1.6% on average. Its competing phases and elements may have used any of our builds. Put on one zero, their energies agreed within 0.13 meV per atom in nine of ten, but about one magnetic run in fifty ended in another state."}, "notes": ["A learned potential took the relaxation's first steps, and DFT finished it. No distortion of lower symmetry was looked for, except any that an order of spins or orbitals brings, so the crystal may be unstable against one.", "The hull is built from a list of measured and predicted phases of these elements, in the same method. Most of those were relaxed by a learned potential and then loosely by DFT, which in a few left the potential's cell as it was.", "In our tests the cohesive energies of 22 transition metals missed by 0.4 eV per atom on average, and a compound carries its elements' errors in proportion.", "The states at the Fermi level are averaged over about 0.1 eV.", "The formation energy is relative to bcc Mo, ferromagnetic fcc Co (lower in r²SCAN than its usual form) and black P (measured enthalpies usually start from red P or else from white P, which lies higher).", "The relaxed crystal is itself among the listed phases, one from the Materials Project.", "r²SCAN puts the magnetic metals Cr, Fe and Co too low in energy beside many of their compounds, so one that has been made can seem unstable, most of all where that element is among its competing phases. In our tests, the formation energies of CoSb, Co₂P, Zr₂Co, HfCo₂, FeGe, FeSi and Cr₃Si lay about 0.1 to 0.2 eV per atom above measured ones, but those of Pt's alloys with Cr or Fe (CrPt₃, FePt, FePt₃ and Fe₃Pt) lay about as far below."], "caution": "Some of these results are doubtful; see the notes after them.", "structure": {"cell": {"a": 3.293, "c": 11.116}, "sites": [["Mo", "2b", 0, 0, 0.25], ["Co", "2a", 0, 0, 0], ["P", "4f", "1/3", "2/3", 0.1085]], "relaxed_in": "r²SCAN", "before_relaxation": {"source": "a calculated one from the Materials Project", "space_group": "P6_3/mmc", "cell": {"a": 3.294, "c": 11.106}, "sites": [["Mo", "2b", 0, 0, 0.25], ["Co", "2a", 0, 0, 0], ["P", "4f", "1/3", "2/3", 0.1088]]}}, "values": {"formation_energy_eV_per_atom": -0.62, "energy_above_hull_meV_per_atom": 0, "cohesive_energy_eV_per_atom": 4.9, "band_gap_eV": 0.0, "states_at_fermi_level_per_eV_per_atom": 0.45, "unenhanced_sommerfeld_coefficient_mJ_per_K2_per_mol_of_atoms": 1.07, "density_g_per_cm3": 6.9, "volume_Å3_per_atom": 13.05, "magnetic_order": "none", "dimensions_of_bonding": 3, "is_polar": false, "nearest_neighbours_Å": {"Co–P": 2.25, "Mo–P": 2.47}, "neighbours": {"Mo": "6 P at 2.47 Å, 2 Co at 2.78 Å and 6 Mo at 3.29 Å [MoP₆ trigonal prism]", "Co": "6 P at 2.25 Å and 2 Mo at 2.78 Å [CoP₆ octahedron, angles 86 to 94°]", "P": "3 Co at 2.25 Å and 3 Mo at 2.47 Å"}, "shortest_distances_of_other_pairs_Å": {"Co–Co": 3.29}, "lowest_mixture_of_other_formulas": [{"formula": "CoP", "space_group": "Pnma", "share_of_atoms": 0.5, "formation_energy_eV_per_atom": -0.505, "structure_is_from": "the Materials Project"}, {"formula": "MoP", "space_group": "P-6m2", "share_of_atoms": 0.5, "formation_energy_eV_per_atom": -0.709, "structure_is_from": "the Materials Project"}], "energy_above_that_mixture_meV_per_atom": -13}, "notes_on_the_results": {"notes": ["Through its 6 P, Mo shares faces with 2 Co, edges with 6 Mo, and corners with 12 Co. Through its 6 P, Co shares faces with 2 Mo, edges with 6 Co, and corners with 12 Mo.", "Learned potentials relaxed some other structures of this formula and put them higher, and DFT didn't calculate them, so one may still be lower.", "No lower state came from starting with parallel or opposed spins."]}, "run_times": {"relaxation_and_ground_state": ["r²SCAN single point, 9 runs: from 4 s (8 atoms, 432 k-points, light settings) to 20 s (16 atoms, 216 k-points, spin-polarised, light settings) on 4 vCPUs, summing to 87 s.", "r²SCAN single point (16 atoms, 216 k-points, spin-polarised, light settings): 21 s on 16 vCPUs (Intel Xeon).", "r²SCAN single point (8 atoms, 484 k-points, spin-polarised, light settings): 3 s on one H100 GPU.", "r²SCAN relaxation (8 atoms, 484 k-points, 5 steps): 7 s on 16 vCPUs (Intel Xeon).", "r²SCAN relaxation (8 atoms, 1,125 k-points, 3 steps): 9 s on 4 vCPUs (Intel Xeon 6975P-C).", "r²SCAN single point with band energies (8 atoms, 576 k-points, bands at 184 k-points): 5 s on 16 vCPUs (Intel Xeon).", "Together these used 15 vCPU-minutes and 3 s of an H100."]}}